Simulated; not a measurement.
{"formula": "Cu2AuGaTe4", "space_group": "I-42m", "property": "surface energy and work function", "of": {"face": "(1 0 2)", "termination": "Cu2AuGaTe4, with Cu2AuGaTe4 at 2.11 Å beneath it as cut"}, "method": {"name": "r²SCAN+rVV10 on a slab", "program": "dft", "known_error": "In our r²SCAN tests, work functions were 0.2 eV too low on average and up to 0.7 (37 faces of 16 crystals), and five elements' mean surface energies within 21% of measurement; compounds' are untested."}, "notes": ["The surface stress is rough: in our test on one face of a metal, it went from 0.8 to 1.9 N/m with the mesh and the thickness.", "The cut breaks 3.9 Cu–Te (2.53 Å), 2.0 Au–Te (2.68 Å) and 2.0 Ga–Te (2.63 Å) bonds per nm², for the two new faces together.", "The slab is bare and stoichiometric. A learned potential (PET-OMat) chose its cut and starting positions, from which r²SCAN+rVV10 relaxed it. A reconstruction may have been missed, and no other thickness was tried.", "The values leave out spin–orbit coupling."], "structure": {"cell": {"a": 6.013, "c": 11.877}, "sites": [["Cu", "4d", 0, 0.5, 0.25], ["Au", "2a", 0, 0, 0], ["Ga", "2b", 0, 0, 0.5], ["Te", "8i", 0.2462, 0.2462, 0.3658]], "relaxed_in": "r²SCAN+rVV10", "starting_structure": "a calculated one from the Alexandria database", "slab": {"atoms": 40, "thickness_A": 10.6, "surface_cell": {"a": 6.01, "b": 16.9, "gamma": 90.0}}}, "values": {"surface_energy_J_per_m2": 0.49, "work_function_eV": 5.2, "tensile_surface_stress_averaged_over_directions_N_per_m": 0.6, "outer_atoms_move_out_from_slab_middle_A": {"Te": {"least": -0.01, "greatest": 0.61}, "Ga": -0.58, "Cu": -0.8, "Au": -0.53}}, "ground_state": {"method": "r²SCAN+rVV10", "program": "dft", "energy_above_hull_meV_per_atom": 46, "magnetic_order": "none"}, "notes_on_the_results": {"notes": ["Relaxing forms new Cu–Au bonds of 2.83 Å."]}, "run_times": {"this_property": ["The learned potential PET-OMat, first guess at the structure, which DFT may not use (8 atoms): 9 s on 4 vCPUs (AMD EPYC).", "The learned potential PET-OMat, screening and relaxations of candidate slabs, 4 runs (at most 112 atoms): from 37 s (1 face) to 4.4 min (13 faces) on 16 vCPUs, summing to 6.8 min.", "r²SCAN+rVV10 relaxation in a fixed cell, 4 runs (cell with vacuum): from 49 s (24 atoms, 36 k-points, 6 steps) to 4.4 min (48 atoms, 18 k-points, 7 steps) on 16 vCPUs, summing to 11 min.", "r²SCAN+rVV10 single point, 8 runs: from 62 s (8 atoms, 891 k-points) to 3.3 min (40 atoms, 36 k-points, cell with vacuum) on 16 vCPUs (Intel Xeon), summing to 16 min.", "Together these used 9.1 vCPU-hours.", "These runs were for 4 cuts of its faces together."]}}